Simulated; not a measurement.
{"material": "amorphous Nb₂₅Zr₂₃Te₅₂ oxide", "family": "optical oxide films and glasses", "design": {"base": "Te", "second": "Zr", "second_percent": 23, "third": "Nb", "third_percent": 25, "fourth": null, "fourth_percent": 0}, "nominal_atomic_percent": {"Nb": 8.0, "O": 68.0, "Te": 16.64, "Zr": 7.36}, "method": "One cell of this glass, which learned potentials quenched from the melt and DFT then relaxed. One cell's values scatter about the glass's. Springs kept the hot anions from pairing. So fast a quench leaves more disorder than a real glass has, and the composition may really crystallise or unmix. VASP then calculated the cells in r²SCAN+rVV10 at one k-point, without spin. A cell counts as relaxed if no force is over 0.15 eV/Å. A learned potential proposes how the ions follow a strain or a field, and directions in which it slides are pinned. That can leave one cell's modulus a fifth too high. The moduli are Voigt's averages, an upper bound. Neighbours are counted within 1.32 times the cation's usual distance to its three nearest anions, and their means are over the cations. The mean bond length averages each kind of bond's median. The formation energy is from the elements' crystals and molecules, whose runs had their own cutoff and k-meshes, with no correction. The electrons' responses are plain r²SCAN's. The spectrum is of independent electrons on a finer mesh, with the empty bands raised by HSE06's shift. Tauc's line is fitted where α is 30,000 to 200,000 per cm, and no gap is given where it ends well below the cells' lowest transitions. The index is at 633 nm, from ε∞ in a finite field, with that spectrum's dispersion.", "check_against_measurements": {"summary": "Against measurements on dense films and bulk glasses of oxides and oxynitrides, this method's mean error, and its root-mean-square error in a change, were: density 1% low and 5% (45 cases); Young's modulus 18% low and 21% (29 cases); index 1% high and 3% (34 cases); dielectric constant κ 3% low and 37% (76 cases); Tauc gap 13% low and 23% (31 cases, and 1 with no value). Over amorphous materials of all sorts, they were 1% high and 2% for 50 bond lengths, and 1% high and 13% for 53 coordination numbers. No formation energy or thermal conductivity was compared.", "properties": {"density": {"bar": "met", "least_change_taken_as_resolved": "12%"}, "Young's modulus": {"bar": "missed, with an error in a change of 21% (23% among films), against a bar of 11% and 64% for predicting no change", "least_change_taken_as_resolved": "26%"}, "refractive index": {"bar": "missed, with an error in a change of 4.1% among films, against a bar of 3.5% and 19% for predicting no change", "least_change_taken_as_resolved": "7%"}, "dielectric constant κ": {"bar": "missed, with an error in a change of 37% (45% among films), against a bar of 15% and 90% for predicting no change", "least_change_taken_as_resolved": "57%"}, "Tauc gap": {"bar": "missed, with an error in a change of 23%, against a bar of 9% and 39% for predicting no change", "least_change_taken_as_resolved": "26%"}, "mean bond length": {"bar": "missed, with an error in a change of 2.7% among films, against a bar of 2% and 22% for predicting no change", "least_change_taken_as_resolved": "4%"}, "mean coordination number": {"bar": "missed, with an error in a change of 13% (15% among films), against a bar of 10% and 69% for predicting no change", "least_change_taken_as_resolved": "17%"}}}, "atoms_in_the_cell": {"Nb": 8, "O": 68, "Te": 16, "Zr": 8}, "density_g_per_cm3": 5.173, "youngs_modulus_gpa": 68.228, "mean_coordination": 4.969, "mean_bond_length_angstrom": 2.011, "formation_energy_ev_per_atom": -2.208, "bulk_modulus_gpa": 51.507, "shear_modulus_gpa": 26.668, "failures": [], "structure_from_the_learned_potential": {"cubic_cell_side_angstrom": 11.392, "positions_angstrom": {"Nb": [[6.011, 5.967, 0.56], [3.511, 7.479, 2.754], [0.177, 4.265, 11.381], [8.868, 2.289, 5.208], [5.134, 0.339, 10.864], [10.093, 3.174, 8.463], [1.07, 5.011, 3.638], [8.432, 10.449, 6.941]], "O": [[6.903, 2.425, 5.16], [7.458, 4.75, 10.684], [8.851, 9.184, 5.733], [5.736, 1.015, 1.195], [5.158, 3.915, 4.076], [6.653, 11.196, 6.516], [9.121, 0.635, 6.099], [5.493, 6.805, 3.691], [1.531, 3.147, 1.102], [6.071, 4.336, 8.445], [10.763, 2.702, 4.859], [11.238, 8.488, 9.657], [8.98, 6.494, 7.101], [1.542, 6.739, 8.276], [3.673, 7.853, 7.064], [8.658, 7.343, 9.535], [4.665, 11.299, 4.5], [6.821, 10.37, 2.758], [7.023, 7.409, 1.335], [0.27, 10.047, 0.718], [0.682, 10.916, 3.205], [3.932, 0.415, 9.203], [6.714, 10.899, 10.422], [8.576, 1.101, 3.562], [1.696, 3.318, 4.0], [2.512, 5.69, 2.768], [6.601, 5.237, 5.986], [9.078, 9.9, 10.802], [6.115, 6.69, 10.119], [11.146, 5.826, 10.579], [4.123, 10.586, 0.492], [0.101, 8.195, 4.502], [10.315, 0.997, 1.452], [5.039, 9.131, 9.341], [4.788, 4.481, 11.126], [9.701, 3.765, 0.47], [11.155, 7.813, 6.97], [11.221, 1.954, 7.401], [3.228, 7.504, 4.653], [2.405, 2.422, 8.096], [11.285, 4.923, 1.988], [0.144, 4.64, 7.939], [1.683, 1.009, 5.573], [1.994, 9.681, 5.906], [3.99, 5.132, 6.184], [4.698, 9.005, 2.604], [3.236, 1.179, 2.393], [9.474, 9.871, 2.73], [10.405, 7.392, 1.864], [7.577, 9.45, 8.346], [1.989, 8.348, 2.268], [8.94, 3.217, 6.847], [10.437, 5.691, 4.169], [9.339, 4.852, 8.917], [1.976, 4.582, 10.259], [8.393, 3.84, 3.75], [11.309, 2.924, 10.025], [6.586, 4.657, 1.859], [9.962, 10.536, 8.147], [5.896, 8.834, 5.268], [3.583, 1.98, 11.138], [1.271, 5.765, 5.364], [8.762, 2.293, 9.578], [1.445, 11.045, 8.107], [5.978, 7.079, 7.651], [8.423, 7.233, 3.806], [6.078, 2.148, 10.12], [4.404, 6.657, 1.143]], "Te": [[5.401, 3.781, 6.048], [8.546, 11.351, 2.075], [7.416, 9.002, 10.165], [6.708, 3.167, 3.159], [9.47, 5.881, 2.498], [3.354, 2.821, 1.465], [8.07, 3.038, 11.206], [0.691, 10.919, 6.321], [4.499, 7.449, 8.865], [0.956, 2.769, 5.935], [5.025, 10.347, 6.06], [2.008, 4.886, 8.412], [0.692, 0.365, 1.529], [4.815, 3.439, 9.578], [10.745, 10.23, 9.941], [2.155, 1.062, 9.315]], "Zr": [[6.75, 8.29, 3.16], [5.05, 6.82, 5.685], [0.001, 8.937, 2.651], [10.544, 6.753, 8.704], [7.522, 5.852, 8.576], [9.786, 7.328, 5.47], [1.695, 7.609, 6.187], [4.797, 11.065, 2.426]]}}, "structure_relaxed_by_dft": {"cubic_cell_side_angstrom": 11.39, "positions_angstrom": {"Nb": [[6.025, 5.947, 0.555], [3.514, 7.468, 2.738], [0.202, 4.29, 11.386], [8.844, 2.295, 5.251], [5.155, 0.332, 10.86], [10.113, 3.153, 8.5], [1.059, 5.003, 3.621], [8.428, 10.433, 6.946]], "O": [[6.887, 2.438, 5.166], [7.465, 4.74, 10.708], [8.825, 9.149, 5.739], [5.745, 1.002, 1.199], [5.153, 3.918, 4.082], [6.645, 11.198, 6.537], [9.122, 0.602, 6.063], [5.492, 6.82, 3.698], [1.557, 3.165, 1.114], [6.066, 4.319, 8.456], [10.733, 2.775, 4.873], [11.25, 8.505, 9.629], [8.98, 6.485, 7.101], [1.541, 6.704, 8.247], [3.673, 7.852, 7.078], [8.652, 7.335, 9.527], [4.721, 11.324, 4.503], [6.834, 10.364, 2.741], [7.027, 7.397, 1.34], [0.229, 10.043, 0.678], [0.773, 10.9, 3.123], [3.965, 0.438, 9.186], [6.742, 10.887, 10.435], [8.537, 1.122, 3.537], [1.661, 3.298, 3.992], [2.538, 5.664, 2.792], [6.57, 5.224, 5.996], [9.092, 9.864, 10.798], [6.119, 6.691, 10.11], [11.143, 5.834, 10.556], [4.118, 10.591, 0.491], [0.11, 8.198, 4.496], [10.34, 0.994, 1.474], [5.037, 9.146, 9.336], [4.778, 4.486, 11.115], [9.719, 3.784, 0.441], [11.153, 7.812, 6.963], [11.206, 1.961, 7.386], [3.218, 7.489, 4.652], [2.393, 2.403, 8.107], [11.299, 4.991, 1.942], [0.144, 4.622, 7.944], [1.595, 0.977, 5.541], [1.985, 9.669, 5.912], [3.965, 5.13, 6.169], [4.689, 9.017, 2.619], [3.244, 1.205, 2.4], [9.489, 9.906, 2.79], [10.364, 7.435, 1.825], [7.56, 9.436, 8.353], [1.982, 8.314, 2.244], [8.887, 3.16, 6.895], [10.442, 5.725, 4.113], [9.322, 4.829, 8.908], [1.962, 4.573, 10.242], [8.37, 3.845, 3.752], [11.322, 2.912, 10.035], [6.576, 4.636, 1.866], [9.947, 10.523, 8.154], [5.875, 8.853, 5.275], [3.59, 1.988, 11.146], [1.243, 5.75, 5.353], [8.76, 2.285, 9.613], [1.475, 11.045, 8.094], [5.961, 7.082, 7.662], [8.428, 7.232, 3.79], [6.096, 2.167, 10.163], [4.413, 6.661, 1.133]], "Te": [[5.364, 3.781, 6.036], [8.542, 11.347, 2.087], [7.428, 8.992, 10.168], [6.702, 3.159, 3.169], [9.462, 5.92, 2.465], [3.373, 2.837, 1.467], [8.089, 3.034, 11.233], [0.673, 10.883, 6.348], [4.497, 7.465, 8.879], [0.944, 2.753, 5.905], [5.023, 10.366, 6.065], [2.001, 4.864, 8.393], [0.707, 0.363, 1.466], [4.823, 3.424, 9.587], [10.749, 10.232, 9.957], [2.182, 1.045, 9.323]], "Zr": [[6.756, 8.3, 3.157], [5.039, 6.824, 5.692], [0.003, 8.949, 2.656], [10.536, 6.764, 8.716], [7.512, 5.833, 8.567], [9.785, 7.317, 5.469], [1.701, 7.591, 6.185], [4.786, 11.08, 2.43]]}}, "run_times": ["melt and quench on the learned potential PET-MAD-S 1.6 (with VASP's single points, to correct its pressure), 6 runs (100 atoms): 8,429 to 11,486 s each on 4 vCPUs (AMD EPYC).", "r²SCAN+rVV10 relaxation in VASP, 6 runs (100 atoms): 246 to 1,043 s each on 16 vCPUs (AMD EPYC, Intel Xeon).", "r²SCAN response to a field in VASP, 4 runs (100 atoms): 1,514 to 2,076 s each on 16 vCPUs (AMD EPYC, Intel Xeon).", "r²SCAN+rVV10 force constants in VASP, 4 runs (100 atoms): 425 to 1,130 s each on 16 vCPUs (AMD EPYC, Intel Xeon).", "r²SCAN+rVV10 elastic constants in VASP, 6 runs (100 atoms): 488 to 953 s each on 16 vCPUs (AMD EPYC, Intel Xeon).", "HSE06 levels in VASP, 4 runs (100 atoms): 232 to 320 s each on 16 vCPUs (AMD EPYC, Intel Xeon).", "r²SCAN optical spectrum in VASP, 4 runs (100 atoms): 474 to 835 s each on 16 vCPUs (AMD EPYC, Intel Xeon)."]}